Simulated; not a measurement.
{"formula": "MnTiGeO6", "space_group": "P4_2nm", "property": "band gap and magnetic moments under pressure", "method": {"name": "r²SCAN+U (U = 1.7 eV on Mn and 1.4 eV on Ti), from cells of slightly less and more volume with the shape and atoms relaxed, at 0 K", "program": "dft", "known_error": "In our tests of r²SCAN on nine mostly stiff crystals without moments, the gap's dE/d ln V was on average 1.0 eV from the measured one and its dE/dP 7 meV per GPa, though a soft crystal's error per GPa can be many times that, and those tests say nothing of a magnet's slopes."}, "notes": ["The remaining notes are on the crystal's structure and ground state.", "In our tests on oxides, the gap in r²SCAN with a U missed measured ones by 0.5 eV on average, and was about as often too wide as too narrow.", "r²SCAN+U can choose the wrong magnetic order, or give one to a crystal that really has none."], "caution": "The crystal's structure or ground state is in some doubt; see the notes after the results.", "structure": {"cell": {"a": 4.473, "c": 8.73}, "sites": [["Mn", "2a", 0, 0, 0], ["Ti", "2a", 0, 0, 0.331], ["Ge", "2a", 0, 0, 0.6661], ["O", "4c", 0.1888, 0.1888, 0.832], ["O", "4c", 0.1971, 0.1971, 0.5041], ["O", "4c", 0.1981, 0.1981, 0.164]], "relaxed_in": "r²SCAN+U (U = 1.7 eV on Mn and 1.4 eV on Ti)", "starting_structure": "a calculated one from the Alexandria database"}, "values": {"gap_slope_with_pressure_meV_per_GPa": 23.3, "gap_slope_with_log_volume_eV": -5.56, "least_direct_gap_slope_with_log_volume_eV": -6.23, "log_moment_slope_with_log_volume": 0.5, "hydrostatic_bulk_modulus_GPa": 239}, "ground_state": {"method": "r²SCAN+U", "program": "dft", "energy_above_hull_meV_per_atom": 22, "band_gap_eV": 1.04, "magnetic_order": "ferromagnetic", "kind_of_order_is_decided_in_this_method": false}, "notes_on_the_results": {"notes": ["With 2% less and more volume (steps of 0.02 in ln V), and the shape and atoms relaxed, in the same magnetic order, the pressure changes by +5.02 and −4.52 GPa, which is a bulk modulus of 239 GPa. Each 1% of volume changes a by 0.39% and c by 0.21%.", "The r²SCAN+U gap changes by +112 meV when squeezed and by −111 meV when stretched, so dE/d ln V is −5.56 eV and dE/dP is 23.3 meV per GPa.", "The least direct gap changes by +124 meV when squeezed and by −125 meV when stretched, so its dE/d ln V is −6.23 eV and its dE/dP is 26.1 meV per GPa.", "The integral of the spin density's size, which is 0.38 μB per atom, changes by −0.95% when squeezed and by +1.06% when stretched, so d ln m/d ln V is 0.50. The net moment doesn't change.", "The remaining notes are on the crystal's structure and ground state.", "The magnetic order is undecided, since the lowest states are too close to rank with confidence.", "The gap depends on the order: in r²SCAN+U and on the same k-points, another state, with opposed spins and no net moment, has a gap that is 0.47 eV wider."]}, "run_times": {"this_property": ["r²SCAN+U relaxation in a fixed cell, 5 runs (18 atoms, 216 k-points, spin-polarised): from 17 s (1 step) to 33 s (5 steps) on 16 vCPUs (AMD EPYC), summing to 2.0 min.", "r²SCAN+U single point with band energies, 3 runs (18 atoms, 216 k-points, bands at 30 k-points, spin-polarised): 14 to 18 s each on 16 vCPUs (AMD EPYC), summing to 46 s.", "Together these used 44 vCPU-minutes."]}}